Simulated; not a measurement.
{"formula": "SrPdP2O7", "space_group": "Imma", "property": "Seebeck coefficient against doping and temperature", "of": {"carriers": "electrons"}, "method": {"name": "Boltzmann equation at a constant relaxation time, on HSE06's bands with spin–orbit coupling, as our own script fitted them to its levels and r²SCAN's", "program": "The DFT code and BoltzTraP2 26.3.1", "known_error": "In our tests on 16 doped crystals with gaps under 1 eV in r²SCAN, it missed 66 measured coefficients by 20 μV/K in the median, and nine in ten by under 70."}, "notes": ["BoltzTraP2 interpolated the bands from 351 k-points that symmetry leaves distinct, and misses further points near the edges by about 1 meV.", "Each mass is that of one parabolic band with as many electrons and the same conductivity or Seebeck coefficient.", "While one sign of carrier conducts, the coefficient depends on how the relaxation time changes with energy, and not on its length. The second set of values has scattering in proportion to the density of states, which in doped crystals missed measurements by more, nearly always falling short, and sometimes had the wrong sign.", "The highest power factor is sought among the dopings of 10¹⁷ to 10²¹ per cm³ that give the coefficient the carriers' own sign, and leave the Fermi level within 0.5 eV of the gap.", "Doping only moves the Fermi level in the static crystal's bands, which is crude at 10²¹ per cm³. Phonon drag and polarons are left out, and whether the crystal can be so doped or so heated isn't calculated."], "caution": "Some of these results are doubtful; see the notes after them.", "structure": {"cell": {"a": 5.973, "b": 13.434, "c": 7.449}, "sites": [["Sr", "4a", 0, 0, 0], ["Pd", "4c", 0.25, 0.25, 0.25], ["P", "8h", 0, 0.1437, 0.553], ["O", "4e", 0, 0.25, 0.6533], ["O", "8h", 0, 0.0629, 0.6891], ["O", "16j", 0.2147, 0.1416, 0.4372]], "relaxed_in": "r²SCAN", "starting_structure": "a calculated one from the Alexandria database"}, "values": {"net_doping_per_cm3": [1e+18, 1e+19, 1e+20, 1e+21], "seebeck_coefficient_microvolt_per_K": {"300 K": [-691, -493, -295, -105], "600 K": [-742, -543, -345, -144], "900 K": [-764, -566, -367, -165]}, "seebeck_coefficient_with_scattering_by_density_of_states_microvolt_per_K": {"300 K": [-662, -464, -266, -79], "600 K": [-722, -524, -325, -128], "900 K": [-751, -553, -354, -153]}, "seebeck_coefficient_by_axis_microvolt_per_K": {"a": {"300 K": [-702, -503, -306, -118], "600 K": [-755, -557, -358, -158], "900 K": [-776, -578, -379, -177]}, "b": {"300 K": [-826, -627, -426, -192], "600 K": [-792, -594, -394, -176], "900 K": [-790, -591, -392, -182]}, "c": {"300 K": [-672, -474, -275, -75], "600 K": [-714, -516, -316, -110], "900 K": [-737, -538, -339, -134]}}, "conductivity_over_relaxation_time_1e18_per_ohm_m_s": {"300 K": [0.0052, 0.052, 0.51, 4.2], "600 K": [0.0035, 0.035, 0.34, 2.9], "900 K": [0.0025, 0.025, 0.25, 2.2]}, "conductivity_over_relaxation_time_by_axis_1e18_per_ohm_m_s": {"a": {"300 K": [0.0083, 0.083, 0.82, 7.1], "600 K": [0.0061, 0.061, 0.61, 5.4], "900 K": [0.0047, 0.047, 0.46, 4.2]}, "b": {"300 K": [0.00036, 0.0036, 0.038, 0.59], "600 K": [0.00049, 0.0049, 0.05, 0.51], "900 K": [0.00042, 0.0042, 0.042, 0.4]}, "c": {"300 K": [0.0071, 0.071, 0.68, 4.8], "600 K": [0.0039, 0.039, 0.38, 2.9], "900 K": [0.0024, 0.024, 0.24, 1.9]}}, "fermi_level_above_the_conduction_band_bottom_eV": {"300 K": [-0.16, -0.1, -0.04, 0.04], "600 K": [-0.37, -0.25, -0.13, 0.01], "900 K": [-0.59, -0.41, -0.23, -0.03]}, "conductivity_mass_in_electron_masses": {"300 K": [5.4, 5.4, 5.5, 6.8], "600 K": [8.1, 8.1, 8.2, 9.6], "900 K": [11, 11, 11, 13]}, "seebeck_mass_in_electron_masses": {"300 K": [4.6, 4.6, 4.5, 3.8], "600 K": [3.4, 3.4, 3.4, 2.9], "900 K": [2.7, 2.7, 2.7, 2.3]}, "highest_power_factor_over_relaxation_time_1e10_W_per_m_K2_s": {"300 K": 6.1, "600 K": 6.8, "900 K": 6.1}, "doping_at_that_power_factor_per_cm3": {"300 K": 4e+20, "600 K": 6e+20, "900 K": 7e+20}, "seebeck_coefficient_at_that_power_factor_microvolt_per_K": {"300 K": -182, "600 K": -195, "900 K": -199}, "gap_of_these_bands_eV": 2.55}, "ground_state": {"method": "r²SCAN", "program": "dft", "energy_above_hull_meV_per_atom": 0, "magnetic_order": "none"}, "notes_on_the_results": {"notes": ["The electrons are so heavy that they may hop rather than move in bands, which the calculation assumes.", "The bands are r²SCAN's, corrected by a fit to HSE06's own levels at 36 k-points. Near the edges the fit misses a point that is left out of it by about 1 meV, on average.", "The bands have a gap of 2.55 eV, against a gap of 0.93 eV in r²SCAN with spin–orbit coupling.", "Within 0.3 eV of their bottom, the conduction bands have minima at the zone-boundary point k = (0, 0.5, 0.5) (one valley) and at the zone-boundary point k = (0.5, 0.5, 0) (one valley, 0.22 eV higher). Here k is in the reciprocal axes of the conventional cell. Valleys with a barrier of under 15 meV between them count as one.", "The values without an axis are for grains of all orientations side by side. It can conduct under 5% as well along b as it does at best, so the coefficient there is of little use.", "The remaining notes are on the crystal's structure and ground state.", "In our tests on compounds of Rh, Ir, Pd, Pt or Au with oxygen or a halogen, so narrow a gap in r²SCAN was typically 45 to 65% narrower than HSE06's, which may itself be too wide."]}, "run_times": {"this_property": ["r²SCAN+SOC single point with band energies, 6 runs (22 atoms, 72 k-points): from 24 s (bands at 6 k-points) to 5.4 min (bands at 100 k-points) on 16 vCPUs, summing to 10 min.", "Gaussian-process model of a hybrid's correction to the bands, 3 runs: 1 to 2 s each on 4 vCPUs (Intel Xeon), summing to 4 s.", "HSE06+SOC single point with band energies, 3 runs (22 atoms, 16 k-points, light settings): from 2.0 min (bands at 12 k-points) to 3.6 min (bands at 9 k-points) on 32 vCPUs (Intel Xeon), summing to 8.0 min.", "BoltzTraP2, band interpolation and Boltzmann transport (22 atoms, 3 bands, 351 irreducible k-points): 4 s on 4 vCPUs (Intel Xeon).", "BoltzTraP2, band interpolation and search for valleys (22 atoms, 3 bands, 351 irreducible k-points): 3 s on 4 vCPUs (Intel Xeon).", "Together these used 6.9 vCPU-hours."]}}